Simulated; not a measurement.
{"formula": "CsTl3Br4", "space_group": "Cmmm", "property": "refractive index and optical absorption", "method": {"name": "r²SCAN with spin–orbit coupling, by independent particles, with the shift that would give HSE06's gap without the coupling, and without excitons, local fields or phonons", "program": "dft", "known_error": "In our tests it missed 15 measured gaps of compounds of Tl, Pb or Bi by 0.4 eV on average, mostly too low, and eight refractive indices were 4% too high."}, "notes": ["Each transition is smeared by 0.1 eV, which limits how well an onset is placed.", "In our tests on five halides of Tl or Pb, HSE06's gap with the coupling was 0.4 to 1.0 eV narrower than the measured one.", "The remaining notes are on the crystal's structure and ground state.", "Without spin–orbit coupling, the gap in r²SCAN+rVV10 of a halide of Tl or Pb is typically about 10% too narrow.", "With spin–orbit coupling a gap in r²SCAN+rVV10 is usually too narrow, so it needn't be nearer the real one than the gap without."], "values": {"refractive_index_at_long_wavelengths": 2.06, "electronic_permittivity": 4.22, "refractive_index_at_589_nm": 2.17, "refractive_index_at_589_nm_by_polarisation": {"along a": 2.16, "along b": 2.17, "along c": 2.17}, "birefringence_at_long_wavelengths": 0.007, "birefringence_at_589_nm": 0.008, "abbe_number": 12, "onset_of_direct_absorption_at_1_per_μm_eV": 2.98, "onset_above_band_gap_eV": 0.06, "onset_of_direct_absorption_at_10_per_μm_eV": 3.74, "direct_absorption_at_589_nm_per_μm": 0, "efficiency_of_an_ideal_solar_cell_0.5_μm_thick_by_direct_absorption_percent": 4.7}, "structure": {"cell": {"a": 9.566, "b": 13.51, "c": 4.775}, "sites": [["Cs", "2a", 0, 0, 0], ["Tl", "2b", 0.5, 0, 0], ["Tl", "4f", 0.25, 0.25, 0.5], ["Br", "4h", 0.2655, 0, 0.5], ["Br", "4i", 0, 0.2572, 0]], "relaxed_in": "r²SCAN+rVV10", "starting_structure": "a calculated one from the Alexandria database"}, "ground_state": {"method": "r²SCAN+rVV10", "program": "dft", "energy_above_hull_meV_per_atom": 49, "magnetic_order": "none"}, "notes_on_the_results": {"notes": ["Every transition is moved up by 0.38 eV, which without the coupling would make the least direct gap 3.31 eV, as in HSE06. The coupling narrows r²SCAN's least direct gap by 0.37 eV, to 2.56 eV, which the shift makes 2.93 eV. It narrows r²SCAN's band gap by 0.37 eV, and the same change turns the 3.30 eV in HSE06 into 2.93 eV.", "The polarisations' onsets lie close together: their spread, from where one reaches 1 per μm to where all do, is 0.04 eV.", "Up to 10 eV, the mean ε₂, smoothed by 0.1 eV, has peaks of 6.1 at 5.4 eV and 5.8 at 6.4 eV.", "Sunlight (AM1.5G) offers 2.3 mA/cm² above the band gap of 2.93 eV, of which a film 500 nm thick on a mirror, with no reflection at its front, absorbs 1.9. With only the radiative loss of a perfect absorber with that gap, a film's efficiency would be 4.7%.", "Without the coupling, by the same functional and shift, absorption would reach 1 per μm at 3.40 eV, which is 0.10 eV above its band gap of 3.30 eV; the spread between polarisations would be 0.36 eV; the index at 589 nm would be 2.11; the Abbe number would be 15.2; a film's efficiency would be 1.7%."]}, "run_times": {"this_property": ["r²SCAN single point, 2 runs (8 atoms): 6 s (32 k-points) and 27 s (120 k-points) on 4 vCPUs (Intel Xeon).", "r²SCAN single point with band energies, 2 runs (8 atoms, 32 k-points): 18 s (bands at 64 k-points) and 26 s (bands at 21 k-points) on 4 vCPUs (Intel Xeon).", "HSE06 single point with band energies (8 atoms, 45 k-points, bands at 6 k-points): 25 s on 16 vCPUs (Intel Xeon).", "r²SCAN+SOC single point with band energies (8 atoms, 32 k-points, with a search for the band edges over many further k-points): 17 s on 16 vCPUs (Intel Xeon).", "r²SCAN+SOC single point with independent-particle optics (8 atoms, 105 k-points, 2,835-point k-mesh for the optics, 182 bands): 5.9 min on 16 vCPUs (Intel Xeon).", "r²SCAN single point with independent-particle optics (8 atoms, 105 k-points, 2,835-point k-mesh for the optics, 91 bands): 64 s on 16 vCPUs (Intel Xeon).", "r²SCAN single point with independent-particle optics (8 atoms, 54 k-points, 91 bands, k·p interpolation between the k-points): 91 s on 4 vCPUs (Intel Xeon).", "Together these used 2.2 vCPU-hours."]}}